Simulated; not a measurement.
{"formula": "Zr2Rh3Ir3", "space_group": "Pmmm", "property": "Mössbauer parameters", "of": {"nucleus": "193Ir"}, "method": {"name": "r²SCAN", "program": "dft", "known_error": "These runs use's own PAW data, which differ from the ground state's."}, "notes": ["Spin–orbit coupling is left out, which can move the gradients at and beside Ir. In our tests it moved some heavy elements' by next to nothing, and Bi's in Bi₂Se₃ by over half."], "caution": "Some of these results are doubtful; see the notes after them.", "structure": {"cell": {"a": 3.938, "b": 3.938, "c": 7.901}, "sites": [["Zr", "2q", 0, 0, 0.249], ["Rh", "1b", 0.5, 0, 0], ["Rh", "2t", 0.5, 0.5, 0.25], ["Ir", "1d", 0.5, 0, 0.5], ["Ir", "1e", 0, 0.5, 0], ["Ir", "1g", 0, 0.5, 0.5]], "relaxed_in": "r²SCAN", "starting_structure": "a calculated one from the Alexandria database"}, "values": {"sites": {"Ir1": {"isomer_shift_mm_per_s": 0.82, "quadrupole_splitting_mm_per_s": -1.02, "Vzz_1e21_V_per_m2": -6.37, "asymmetry": 0.5, "Vzz_axis": "along b"}, "Ir2": {"isomer_shift_mm_per_s": 1.01, "quadrupole_splitting_mm_per_s": -1.49, "Vzz_1e21_V_per_m2": -9.66, "asymmetry": 0.11, "Vzz_axis": "along a"}, "Ir3": {"isomer_shift_mm_per_s": 0.83, "quadrupole_splitting_mm_per_s": -1.14, "Vzz_1e21_V_per_m2": -6.97, "asymmetry": 0.59, "Vzz_axis": "along a"}}, "mean_isomer_shift_mm_per_s": 0.89}, "ground_state": {"method": "r²SCAN", "program": "dft", "energy_above_hull_meV_per_atom": 0, "magnetic_order": "none"}, "notes_on_the_results": {"notes": ["The parameters are for atoms at rest. Velocities are for the γ ray of 73 keV. The splitting has the sign of eQVzz, for the ground level's tabulated quadrupole moment Q of +751 mb (Stone, IAEA, INDC(NDS)-0833, 2021). A site's number counts its element's sites in the structure's order.", "At Ir1, a coarser mesh of k-points changes the quadrupole splitting by 0.07 mm/s.", "By Löwdin's projections in the DFT code, Ir1's d orbitals hold 7.93 electrons, and dxy + dx²−y² − (dxz + dyz)/2 − dz² is +0.08, with z along the axis of Vzz; Ir2's d orbitals hold 7.96 electrons, and dxy + dx²−y² − (dxz + dyz)/2 − dz² is +0.07, with z along the axis of Vzz; Ir3's d orbitals hold 7.93 electrons, and dxy + dx²−y² − (dxz + dyz)/2 − dz² is +0.08, with z along the axis of Vzz. These counts move charge from anions to cations, so they compare only between sites with like neighbours, and to about 0.03 electron. A positive imbalance makes Vzz more positive, but uneven p orbitals, which aren't counted, often outweigh it.", "The isomer shift is against Ir metal, from the density at the nucleus by a straight line that is fitted to the measured shifts of 7 sites. So few sites make the known error itself unsure, and five of them are complex ions, which we calculated in salts of our own choice."]}, "run_times": {"this_property": ["r²SCAN single point with electric field gradients (8 atoms, 3,150 k-points): 1.7 min on 4 vCPUs (Intel Xeon).", "r²SCAN single point with electric field gradients on a coarser k-mesh as a check (8 atoms, 1,408 k-points): 1.7 min on 4 vCPUs (Intel Xeon).", "r²SCAN single point (8 atoms, 700 k-points): 67 s on 4 vCPUs (Intel Xeon).", "Together these used 18 vCPU-minutes."]}}